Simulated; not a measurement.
{"formula": "Al2S3", "space_group": "Cc", "property": "spin–orbit splittings at the band edges", "method": {"name": "r²SCAN with spin–orbit coupling", "program": "dft", "known_error": "In our tests on 11 semiconductors with no atom heavier than tellurium, r²SCAN's split-off energies were typically 5% under the measured ones (in Carrier and Wei, arXiv:cond-mat/0403409), while its gaps are usually too narrow, and its spin splittings have had only one test against measurement (Sakano et al., arXiv:1205.3005)."}, "notes": ["The bands, and so the gap, were made self-consistent with spin–orbit coupling, with no atom moved.", "Coordinates of k are in the reciprocal axes of the conventional cell.", "The remaining notes are on the crystal's structure and ground state.", "The gap in r²SCAN is typically 20 to 30% too narrow, by our tests."], "values": {"r²SCAN_gap_without_the_coupling_eV": 3.43, "r²SCAN_gap_with_the_coupling_eV": 3.42, "valence_top_at": "near k = (0.01, 0.27, −0.01)", "conduction_bottom_at": "near k = (0.46, 0.49, −0.14)", "valence_spin_splitting_meV": 1, "conduction_spin_splitting_meV": 1}, "measured": ["Measured on Al2S3 (α, P61): band gap 4.1 eV (300 K).", "Measured on Al2S3 (wurtzite): band gap 4.1 eV (298 K)."], "structure": {"cell": {"a": 11.287, "b": 6.474, "c": 7.038, "beta": 121.57}, "sites": [["Al", "4a", 0, 0.0671, 0], ["Al", "4a", 0.1579, 0.4034, 0.4863], ["S", "4a", 0.0346, 0.4103, 0.1039], ["S", "4a", 0.1972, 0.0916, 0.6218], ["S", "4a", 0.3637, 0.423, 0.1167]], "relaxed_in": "r²SCAN", "starting_structure": "a calculated one from the Materials Project"}, "ground_state": {"method": "r²SCAN", "program": "dft", "energy_above_hull_meV_per_atom": 0, "magnetic_order": "none"}, "notes_on_the_results": {"notes": ["Without the coupling, neither edge is a threefold level that lies clear of the other bands, so no split-off energy is given.", "Spins at the valence edge: the band's two branches lie within 1 meV of each other. The edge is a valley away from the k-points at which time reversal makes them meet, so it has no linear coefficient.", "Spins at the conduction edge: the band's two branches lie 1.3 meV apart. The edge lies 0.160 Å⁻¹ from the zone-boundary point k = (0.5, 0.5, 0), where time reversal makes them meet, and 258 meV lower than the band there. That is more than the splitting, so the edge has been moved by something else, and no linear coefficient describes it."]}, "run_times": {"this_property": ["r²SCAN+SOC single point with band energies (10 atoms, 48 k-points, with a search for the band edges over many further k-points): 14 s on 16 vCPUs (AMD EPYC)."]}}